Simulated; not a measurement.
{"formula": "Rb2CeCoO4", "space_group": "I-4", "property": "magnetic ordering temperature, exchange couplings and magnons", "method": {"name": "r²SCAN+U (U = 1 eV on Ce and 2.3 eV on Co) fit to collinear orders' energies, with a classical Monte Carlo", "program": "The DFT code and UppASD 6.0.2", "known_error": "On oxides and fluorides with a U it was mostly too low, and came within a quarter of the measured ordering temperature for 7 of 9 in our first test but only 1 of 11 in a second, where it gave 0.1 to 2 times the measured one, and it was far too high for a ferromagnetic iodide."}, "notes": ["The couplings are from the energies of collinear orders, with the relaxed crystal held. 14 runs were made, in cells of up to 32 atoms. The k-meshes have 16 to 36 points.", "The magnons are from linear spin-wave theory without anisotropy.", "The Curie–Weiss temperature is much rougher than an ordering temperature, and can have the wrong sign where couplings compete.", "A coupling's neighbours are the number of such pairs that an atom of its first site has, on average.", "With the same couplings, quantum spins S would have mean-field and Curie–Weiss temperatures (S + 1)/S times as large as these classical ones.", "With a U the couplings and magnons may still be too strong. Classical spins order too low, which can hide that in the temperature.", "The remaining notes are on the crystal's structure and ground state.", "In our tests on oxides, the gap in r²SCAN with a U missed measured ones by 0.5 eV on average, and was about as often too wide as too narrow.", "r²SCAN+U can choose the wrong magnetic order, or give one to a crystal that really has none."], "caution": "Some of these results are doubtful; see the notes after them.", "values": {"neel_temperature_K": 2.6, "mean_field_temperature_K": 4.0, "curie_weiss_temperature_K": -8.1, "model_keeps_the_order": true, "magnon_bandwidth_meV": 1.0, "fastest_magnon_speed_km_per_s": 0.63, "slowest_magnon_speed_km_per_s": 0.28, "mean_spins_with_what_they_induce_μB": {"Co": 3.0}, "chief_couplings": [{"pair": "Co–Co", "distance_Å": 5.91, "neighbours": 8, "spins": "opposed", "J_meV": -0.2}, {"pair": "Co–Co", "distance_Å": 6.21, "neighbours": 4, "spins": "parallel", "J_meV": -0.14}, {"pair": "Co–Co", "distance_Å": 8.78, "neighbours": 4, "spins": "parallel", "J_meV": 0.0}]}, "structure": {"cell": {"a": 6.207, "c": 7.906}, "sites": [["Rb", "2a", 0, 0, 0], ["Rb", "2c", 0, 0.5, 0.25], ["Ce", "2b", 0, 0, 0.5], ["Co", "2d", 0, 0.5, 0.75], ["O", "8g", 0.1446, 0.256, 0.6359]], "relaxed_in": "r²SCAN+U (U = 1 eV on Ce and 2.3 eV on Co)", "starting_structure": "a calculated one from the Alexandria database"}, "ground_state": {"method": "r²SCAN+U", "program": "dft", "energy_above_hull_meV_per_atom": 99, "magnetic_order": "antiferromagnetic"}, "notes_on_the_results": {"notes": ["They are fitted to E = −Σ J e·e over pairs of unit vectors, so a positive J favours parallel spins. There are 4 couplings, out to 8.8 Å, which take in those of longer bonds. Of the couplings, 1 is too small to tell from none, and taken as none. The fit misses the energies by 0.00 meV per spin, where those energies span 1.6 meV per spin.", "All of one atom's couplings add up to: Co +1.03 meV. In such a sum each counts as positive where it favours this order. In the model, parallel spins lie 1.6 meV per spin above this order, with the structure held.", "In the model this order is stable against every small turn, so no spiral, canting or other order lies lower.", "Couplings that oppose this order cancel 35% of those that favour it. The Monte Carlo's figure is sensitive to errors in that share."]}, "run_times": {"this_property": ["r²SCAN+U single point, 8 runs (spin-polarised): from 37 s (16 atoms, 36 k-points) to 2.5 min (32 atoms, 16 k-points) on 4 vCPUs (Intel Xeon), summing to 12 min.", "r²SCAN+U single point, 6 runs (spin-polarised): from 27 s (32 atoms, 16 k-points) to 57 s (32 atoms, 18 k-points) on 16 vCPUs, summing to 4.2 min.", "UppASD, classical Heisenberg Monte Carlo temperature scan with the model's ground state and spin waves (2 spins and 16 couplings per cell, supercells of some thousands of spins): 19 s on 16 vCPUs (AMD EPYC).", "Together these used 2.0 vCPU-hours."]}}